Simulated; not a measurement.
{"formula": "CaB4S7", "space_group": "Pmn2_1", "property": "point defect", "of": {"defect": "S on B's site", "site": ["B", "4b", 0.1228, 0.6694, 0.3721]}, "method": {"name": "r²SCAN supercell at one k-point, searched from several starting structures in PBEsol, corrected for its size, and set against HSE06's band edges", "program": "VASP 6.6.1, with our DFT code for the band edges and the permittivity, and pydefect 0.10.1 for the correction"}, "notes": ["The remaining notes are on the crystal's structure and ground state.", "The gap in r²SCAN is typically 20 to 30% too narrow, by our tests."], "caution": "Some of these results are doubtful; see the notes after them.", "structure": {"cell": {"a": 13.165, "b": 5.469, "c": 5.27}, "sites": [["Ca", "2a", 0, 0.1569, 0], ["B", "4b", 0.1228, 0.6694, 0.3721], ["B", "4b", 0.2475, 0.1744, 0.389], ["S", "2a", 0, 0.8238, 0.4878], ["S", "4b", 0.1232, 0.3328, 0.4668], ["S", "4b", 0.1255, 0.7124, 1.0106], ["S", "4b", 0.2402, 0.8385, 0.5111]], "relaxed_in": "r²SCAN", "starting_structure": "a calculated one from the Alexandria database"}, "values": {"host_band_gap_eV": 3.77, "stable_charges": [3, 2, 1, 0, -1, -3], "further_charges_may_be_stable": true, "transition_levels": [{"charges": "+3/+2", "above_valence_band_eV": 0.46, "below_conduction_band_eV": 3.32}, {"charges": "+2/+1", "above_valence_band_eV": 0.68, "below_conduction_band_eV": 3.1}, {"charges": "+1/0", "above_valence_band_eV": 1.34, "below_conduction_band_eV": 2.44}, {"charges": "0/-1", "above_valence_band_eV": 1.65, "below_conduction_band_eV": 2.13}, {"charges": "-1/-3", "above_valence_band_eV": 2.96, "below_conduction_band_eV": 0.81}], "formation_energy_with_fermi_level_at_valence_band_top_eV": {"+3": 0.84, "+2": 1.29, "+1": 1.97, "0": 3.31, "-1": 4.95, "-2": 7.95, "-3": 10.88}, "formation_energy_with_fermi_level_in_mid_gap_eV": 3.07, "growth_for_these_energies": {"favours_the_defect": "most", "chemical_potentials_from_elements_at_0_K_eV": {"S": -0.25, "B": -0.87}, "in_equilibrium_with": ["the phases into which the crystal would decompose, in its place", "solid B₂S₃ from our own calculations", "solid BS₂"]}, "opposite_growth": {"chemical_potentials_from_elements_at_0_K_eV": {"S": -0.58, "B": -0.38}, "in_equilibrium_with": ["the phases into which the crystal would decompose, in its place", "solid B₂S₃ from our own calculations", "solid BS from our own calculations"], "adds_to_formation_energy_eV": 0.82}, "unpaired_electrons": {"+3": 0, "+2": 1, "+1": 0, "0": 1, "-1": 0, "-3": 0}, "capture_of_a_carrier": {"charge_before": 0, "captures": "electron", "zero_phonon_line_eV": 2.13, "relaxation_energy_eV": 0.72, "mean_phonon_energy_meV": 38, "huang_rhys_factor": 19.0, "classical_barrier_to_nonradiative_capture_eV": 0.68, "emission_peak_if_radiative_eV": 1.4, "emission_width_at_300_K_eV": 0.49}}, "ground_state": {"method": "r²SCAN", "program": "our DFT code", "energy_above_hull_meV_per_atom": 43, "magnetic_order": "none"}, "notes_on_the_results": {"notes": ["Charges from +3 to −3 were calculated, in a supercell of 96 atoms whose images lie 10.9 Å apart. There, at one mean-value k-point, away from Γ, VASP relaxed 28 defect structures with PBEsol, and then, with r²SCAN, the best at each charge that the defect held. A relaxation stops, often at its first step in the second functional, once it is predicted to gain under 4 meV more in the first or 8 meV in the second, and that gain is counted. One that runs out of steps may have up to 50 meV left. The size correction (after Kumagai and Oba) uses a static permittivity of 11.1 to 17.9 by axis. Of two sites it is on the one that is lowest at a charge of +3, by 0.22 eV in PBEsol. Its other charges were started only there, and on another site its levels may differ.", "Aligned by the mean electrostatic potential, HSE06's valence-band top lies 0.44 eV below r²SCAN's, and its conduction-band bottom 0.23 eV above r²SCAN's, whose gap is 3.11 eV with the supercell's settings. Unless it is said below, a deep level stays put while those edges move, so its depth changes by that edge's shift.", "The level (−1/−3) takes more than one electron at once, but there the charge −2 lies 0.03 eV higher, so near that a negative U isn't shown.", "At a charge of +3, it has 3 S at 2.02 to 2.09 Å, where B had 4 S at 1.91 to 1.94 Å (of which 1 S is now 2.80 Å away), and one S atom has moved 0.8 Å away from the defect's site, and two S have formed a bond of 2.12 Å. At a charge of +2, with one unpaired electron and 63% of the atoms' spin on two S, it has 3 S at 2.01 to 2.11 Å, where B had 4 S at 1.91 to 1.94 Å (of which 1 S is now 2.78 Å away), and one S atom has moved 0.8 Å away from the defect's site. At a charge of +1, it has 3 S at 2.00 to 2.12 Å, where B had 4 S at 1.91 to 1.94 Å (of which 1 S is now 2.77 Å away), and one S atom has moved 0.8 Å away from the defect's site. At a charge of 0, with one unpaired electron and 76% of the atoms' spin on three S, it has 3 S at 2.05 to 2.24 Å, where B had 4 S at 1.91 to 1.94 Å (of which 1 S is now 3.20 Å away), and lies 1.1 Å off the site. At a charge of −1, it has 3 S at 2.05 to 2.39 Å, where B had 4 S at 1.91 to 1.94 Å (of which 1 S is now 3.08 Å away), and lies 0.9 Å off the site.", "These energies put the crystal 43 meV per atom above its competing phases of other formulas, so it is taken as level with them, which narrows the chemical potentials' range or fixes them.", "At a charge of 0 the defect can capture an electron from the conduction-band bottom, which frees 2.13 eV. The atoms then move, by 5.8 amu^½ Å in mass-weighted distance, and give 0.72 eV to phonons, so the emission peaks at 1.40 eV. Of that relaxation, 0.14 eV is the correction for the cell's size, mostly for the ions' polarisation beyond it. The motion and its forces are only those within the cell. By the forces that set off that motion, the phonons' mean energy is 38 meV, and so the Huang–Rhys factor is 19. That makes the band 0.39 eV wide at half its height in the cold, and 0.49 eV at 300 K. The two states' parabolas cross 0.68 eV up, which is the classical barrier to capture without light. Any error in HSE06's gap passes into these energies. Stiff modes rule the phonons' mean energy, so the Huang–Rhys factor is a lower bound. In our tests in GaN, this method's emission peaks were 0.15 to 0.9 eV too low.", "With the Fermi level less than 0.15 eV below the conduction-band bottom its energy is below zero, so it would form until it had pushed the Fermi level back.", "The charge +2 is stable by only 0.11 eV, which is within this method's error, so it may not be stable at all. Its structure at a charge of −3 isn't described here, and may differ by bonds that are broken or made. Only the nearest neighbours are listed, so longer bonds may be left out. HSE06 often makes so wide a gap too narrow, by a few tenths of an eV or, in the widest, by over 2 eV, so levels may lie further from one edge or both than is given, and one just inside the true gap may be missed. The edges' error also passes into the formation energies of charged states, and of those with a shallow or localised carrier."], "on_the_method": {"known_error": "This sort of defect wasn't checked systematically, but donors' levels deeper than 0.1 eV were 0.4 eV from measured ones on average, and anion vacancies' 0.6 eV; formation energies were 0.5 eV off for Schottky and Frenkel pairs, nearly all in halides, and a like calculation of neutral oxygen vacancies was 0.8 eV off."}}, "run_times": {"this_property": ["Our DFT code, r²SCAN single point (24 atoms, 36 k-points): 22 s on 4 vCPUs (Intel Xeon).", "Our DFT code, HSE06 single point with band energies (24 atoms, 18 k-points, bands at 6 k-points): 99 s on 16 vCPUs (AMD EPYC).", "Our DFT code, r²SCAN single point with band energies (24 atoms, 64 k-points, bands at 4 k-points): 52 s on 4 vCPUs (Intel Xeon).", "Our DFT code, r²SCAN DFPT Γ-point phonons, permittivity and Born charges with their ground state (24 atoms, 36 k-points, further k-points of its own for the field's response): 71 s on 16 vCPUs (AMD EPYC).", "Our DFT code, r²SCAN DFPT Γ-point phonons with their ground state (24 atoms, 100 k-points): 90 s on 16 vCPUs (AMD EPYC).", "pydefect, finite-size charge corrections, 39 runs: 2 to 8 s each on 4 vCPUs (AMD EPYC), summing to 2.4 min.", "Its runs, timed or not, include those on the perfect crystal, and any on an element, but not those behind its hull of competing phases."]}}